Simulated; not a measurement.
{"formula": "CdP2", "space_group": "Pna2_1", "property": "phonon spectrum", "method": {"name": "harmonic phonons by finite displacements in r²SCAN", "program": "The DFT code for the forces and phonopy 4.13 for the interpolation, with our own scripts for the force constants and sums", "known_error": "In our tests of r²SCAN on insulators without moments, the highest optical frequency at Γ, without any longitudinal shift, was typically 1.3% from the measured one (91 crystals) and the entropy at 298 K 1.2% (62), with nine in ten within about 6 and 4%, but one soft polar mode was 30% too low."}, "notes": ["The force constants are from frozen waves at 10 distinct wavevectors, on a superlattice that is at least 15 Å across.", "The LO–TO splitting is from Born charges and ε∞ found by perturbation theory with r²SCAN.", "The optical frequencies at Γ are without the shift of the longitudinal modes.", "The sums over the modes are given whether or not the crystal survives to each temperature, and leave out anharmonicity and thermal expansion.", "An instability between the calculated wavevectors could be missed, as could a weak one to a uniform strain.", "The Debye temperature is that of a Debye spectrum with the same mean frequency, and can lie far from the usual one, which rests on the sound waves.", "The dispersion's lines are in the reciprocal axes of the conventional cell, and run from Γ up to the wave that doubles the primitive cell. A point with * is interpolated, which is least sure for the lowest branches, and can make a real mode imaginary. At ζ = 0 the longitudinal modes have their shift for that direction.", "Wavevectors q are in the reciprocal axes of the conventional cell.", "The remaining notes are on the crystal's structure and ground state.", "The gap in r²SCAN is typically 20 to 30% too narrow, by our tests."], "structure": {"cell": {"a": 9.931, "b": 5.434, "c": 5.202}, "sites": [["Cd", "4a", 0.1522, 0.1009, 0], ["P", "4a", 0.0065, 0.726, 0.1489], ["P", "4a", 0.12, 0.4409, 0.3456]], "relaxed_in": "r²SCAN", "starting_structure": "a measured one from the Crystallography Open Database"}, "values": {"has_imaginary_modes": false, "highest_frequency_cm-1": 466, "optical_frequencies_at_gamma_cm-1": [57, 59, 74, 77, 77, 82, 82, 89, 104, 127, 133, 176, 182, 198, 198, 242, 245, 293, 294, 302, 302, 311, 312, 326, 326, 411, 411, 443, 446, 452, 454, 461, 464], "highest_longitudinal_frequency_at_gamma_cm-1": 465, "frequencies_at_zone_boundary_cm-1": {"q = (1/2, 0, 0)": [40, 40, 42, 42, 72, 72, 75, 75, 86, 86, 93, 93, 118, 118, 182, 182, 207, 207, 243, 243, 294, 294, 304, 304, 311, 311, 326, 326, 411, 411, 445, 445, 453, 453, 462, 462], "q = (1/2, 1/2, 1/2)": [48, 48, 68, 68, 74, 74, 81, 81, 93, 93, 97, 97, 150, 150, 164, 164, 230, 230, 243, 243, 276, 276, 286, 286, 330, 330, 332, 332, 423, 423, 424, 424, 462, 462, 462, 462], "q = (1/2, 1/2, 0)": [54, 54, 62, 62, 76, 76, 82, 82, 82, 82, 123, 123, 127, 127, 181, 181, 213, 213, 246, 246, 289, 289, 300, 300, 311, 311, 324, 324, 410, 410, 437, 437, 456, 456, 461, 461], "q = (0, 1/2, 0)": [54, 54, 68, 68, 74, 74, 79, 79, 89, 89, 118, 118, 126, 126, 184, 184, 212, 212, 247, 247, 289, 289, 300, 300, 310, 310, 324, 324, 410, 410, 437, 437, 456, 456, 461, 461], "q = (1/2, 0, 1/2)": [57, 57, 57, 57, 78, 78, 78, 78, 96, 96, 96, 96, 163, 163, 163, 163, 232, 232, 232, 232, 280, 280, 280, 280, 328, 328, 328, 328, 418, 418, 418, 418, 463, 463, 463, 463], "q = (0, 0, 1/2)": [58, 58, 59, 59, 76, 76, 84, 84, 89, 89, 100, 100, 162, 162, 162, 162, 229, 229, 235, 235, 278, 278, 281, 281, 325, 325, 330, 330, 418, 418, 419, 419, 462, 462, 464, 464], "q = (0, 1/2, 1/2)": [61, 61, 66, 66, 75, 75, 80, 80, 89, 89, 97, 97, 153, 153, 161, 161, 228, 228, 243, 243, 275, 275, 287, 287, 330, 330, 332, 332, 421, 421, 426, 426, 461, 461, 462, 462]}, "dispersion_cm-1": {"(ζ, 0, 0)": {"ζ = 0": [0, 0, 0, 57, 59, 74, 77, 77, 82, 82, 89, 104, 127, 133, 176, 182, 199, 214, 242, 245, 293, 294, 302, 305, 311, 312, 326, 326, 411, 411, 443, 446, 452, 454, 462, 464], "ζ = 1/4*": [22, 22, 42, 53, 55, 75, 75, 78, 83, 83, 89, 108, 120, 125, 179, 182, 201, 212, 242, 244, 293, 294, 302, 305, 311, 312, 326, 326, 411, 411, 444, 445, 453, 454, 462, 463], "ζ = 1/2": [40, 40, 42, 42, 72, 72, 75, 75, 86, 86, 93, 93, 118, 118, 182, 182, 207, 207, 243, 243, 294, 294, 304, 304, 311, 311, 326, 326, 411, 411, 445, 445, 453, 453, 462, 462]}, "(0, ζ, 0)": {"ζ = 0": [0, 0, 0, 57, 59, 74, 77, 77, 82, 83, 89, 104, 127, 133, 182, 185, 198, 208, 242, 245, 293, 294, 302, 302, 311, 312, 326, 329, 411, 411, 443, 446, 452, 454, 461, 465], "ζ = 1/4*": [37, 42, 60, 65, 71, 71, 76, 78, 82, 85, 92, 113, 129, 130, 184, 187, 201, 210, 245, 245, 291, 291, 301, 301, 308, 317, 321, 328, 410, 411, 440, 442, 454, 455, 461, 463], "ζ = 1/2": [54, 54, 68, 68, 74, 74, 79, 79, 89, 89, 118, 118, 126, 126, 184, 184, 212, 212, 247, 247, 289, 289, 300, 300, 310, 310, 324, 324, 410, 410, 437, 437, 456, 456, 461, 461]}, "(0, 0, ζ)": {"ζ = 0": [0, 0, 0, 57, 59, 74, 77, 77, 82, 82, 89, 104, 130, 133, 176, 182, 198, 199, 245, 250, 293, 294, 302, 302, 311, 312, 326, 327, 411, 411, 443, 446, 452, 454, 461, 464], "ζ = 1/4*": [38, 43, 60, 62, 68, 69, 75, 79, 85, 90, 90, 106, 135, 139, 176, 181, 205, 207, 248, 250, 279, 283, 291, 295, 319, 322, 327, 330, 412, 412, 433, 434, 456, 457, 464, 466], "ζ = 1/2": [58, 58, 59, 59, 76, 76, 84, 84, 89, 89, 100, 100, 162, 162, 162, 162, 229, 229, 235, 235, 278, 278, 281, 281, 325, 325, 330, 330, 418, 418, 419, 419, 462, 462, 464, 464]}}, "density_of_states": {"bin_width_cm-1": 25, "percent_of_modes": [0, 2, 13, 15, 4, 4, 3, 3, 4, 6, 2, 9, 5, 7, 0, 0, 6, 5, 11]}, "mean_frequency_cm-1": 234, "mean_frequency_by_element_cm-1": {"Cd": 100, "P": 302}, "debye_temperature_of_the_mean_frequency_K": 450, "widest_gap_cm-1": 78, "branch_groups": [{"branches": 16, "range_cm-1": [0, 187], "kinetic_energy_percent": {"Cd": 68, "P": 32}}, {"branches": 4, "range_cm-1": [198, 256], "kinetic_energy_percent": {"P": 86, "Cd": 14}}, {"branches": 8, "range_cm-1": [266, 332], "kinetic_energy_percent": {"P": 94}}, {"branches": 4, "range_cm-1": [410, 446], "kinetic_energy_percent": {"P": 99}}, {"branches": 4, "range_cm-1": [452, 466], "kinetic_energy_percent": {"P": 100}}], "zero_point_energy_meV_per_atom": 43.6, "vibrational_free_energy_meV_per_atom": {"50 K": 43, "100 K": 39, "200 K": 23, "298 K": -3, "600 K": -124, "1000 K": -341}, "vibrational_entropy_J_per_K_mol_atoms": {"50 K": 3.9, "100 K": 10.3, "200 K": 21.3, "298 K": 29.5, "600 K": 45.7, "1000 K": 58.2}, "isochoric_heat_capacity_J_per_K_mol_atoms": {"50 K": 6.6, "100 K": 12.3, "200 K": 19.1, "298 K": 21.8, "600 K": 24.1, "1000 K": 24.6}, "isochoric_specific_heat_at_298_K_J_per_g_K": 0.376, "mean_on_site_force_constant_N_per_m": {"Cd": 91, "P": 193}, "rms_displacement_along_one_axis_at_298_K_Å": {"Cd": 0.11, "P": 0.094}, "rms_displacement_along_one_axis_at_0_K_Å": {"Cd": 0.044, "P": 0.05}, "rms_displacement_by_axis_at_298_K_Å": {"Cd": {"a": 0.106, "b": 0.11, "c": 0.114}, "P": {"a": 0.095, "b": 0.093, "c": 0.093}}}, "measured": ["Measured on CdP2 (P43212): heat capacity 68.19 J/(mol K), or 22.73 J/(K·mol of atoms) (300 K).", "Measured on CdP2 (P43212): heat capacity 68.19 J/(mol K) (300 K).", "Measured on CdP2 (P43212): heat capacity 22.73 J/(K·mol of atoms) (300 K).", "Measured on CdP2 (P43212): highest zone-centre phonon 465.7 cm⁻¹ (single crystal, infrared reflectance)."], "ground_state": {"method": "r²SCAN", "program": "dft", "energy_above_hull_meV_per_atom": 0, "magnetic_order": "none"}, "notes_on_the_results": {"notes": ["The zone's boundary is listed only where a wave doubles the cell. The softest mode there has 70% of its kinetic energy on Cd and 30% on P. Cd moves furthest."]}, "run_times": {"this_property": ["r²SCAN single point (12 atoms, 128 k-points): 32 s on 4 vCPUs (AMD EPYC).", "r²SCAN single point, 117 runs: from 10 s (12 atoms, 128 k-points) to 99 s (48 atoms, 32 k-points) on 16 vCPUs (AMD EPYC), summing to 70 min.", "r²SCAN DFPT permittivity and Born charges with their ground state (12 atoms, 75 k-points, further k-points of its own for the field's response): 22 s on 16 vCPUs (AMD EPYC).", "phonopy, phonon spectrum and thermal properties from given force constants (12 atoms): 2 s on 4 vCPUs (AMD EPYC).", "phonopy, phonon density of states from given force constants (12 atoms): 2 s on 4 vCPUs (AMD EPYC).", "phonopy, phonon dispersion from given force constants (12 atoms): 2 s on 4 vCPUs (AMD EPYC).", "Together these used 19 vCPU-hours."]}}